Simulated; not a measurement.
{"formula": "Ca3PbF2", "space_group": "Cmcm", "property": "relaxed structure and formation energy", "method": {"name": "r²SCAN", "program": "dft", "known_error": "On oxides and halides in our tests, it missed measured formation enthalpies by 0.07 eV per atom and volumes by 1% on average. Its competing phases and elements may have used any of our builds. Put on one zero, their energies agreed within 0.13 meV per atom in nine of ten, but about one magnetic run in fifty ended in another state."}, "notes": ["A learned potential took the relaxation's first steps, and DFT finished it. No distortion of lower symmetry was looked for, except any that an order of spins or orbitals brings, so the crystal may be unstable against one.", "The values with spin–orbit coupling rest on a further run, with no atom moved. All the others leave it out.", "The hull is built from a list of measured and predicted phases of these elements, in the same method. Most of those were relaxed by a learned potential and then loosely by DFT, which in a few left the potential's cell as it was.", "Without spin–orbit coupling, which lowers free atoms of Tl, Pb, Bi and Po, the cohesive energy is too high.", "A label such as Ca1 counts that element's sites, in the structure's order.", "The formation energy is relative to fcc Ca, fcc Pb and F₂ molecules.", "Our list of phases has no other structure of this formula, so none was compared.", "Without spin–orbit coupling, the gap in r²SCAN of a compound of Pb, Bi or Po can be far wider than the real one, as it is in PbTe and Bi₂Te₃.", "With spin–orbit coupling a gap in r²SCAN is usually too narrow, so it needn't be nearer the real one than the gap without."], "values": {"formation_energy_eV_per_atom": -2.475, "energy_above_hull_meV_per_atom": 5, "cohesive_energy_eV_per_atom": 4.28, "band_gap_eV": 1.23, "gap_is_direct": true, "least_direct_gap_eV": 1.23, "density_g_per_cm3": 4.37, "volume_Å3_per_atom": 23.14, "magnetic_order": "none", "formation_energy_with_spin_orbit_eV_per_atom": -2.48, "band_gap_with_spin_orbit_eV": 0.96, "least_direct_gap_with_spin_orbit_eV": 0.96, "dimensions_of_bonding": 3, "is_polar": false, "nearest_neighbours_Å": {"Ca–F": 2.28, "Ca–Pb": 3.35}, "neighbours": {"Ca1": "4 F at 2.30 Å and 2 Pb at 3.49 Å [CaF₄, all to one side, with angles of 70, 73 and 112°]", "Ca2": "2 F at 2.28 Å (71° apart), 4 Pb (2 at 3.35, 1 at 3.50 and 1 at 4.02 Å) and 7 Ca at 3.63 to 3.77 Å", "Pb": "10 Ca (8 at 3.35 to 3.50 and 2 at 4.02 Å) [2 more Ca at 4.61 Å]", "F": "4 Ca (2 at 2.28 and 2 at 2.30 Å) [FCa₄ tetrahedron]"}, "lowest_mixture_of_other_formulas": [{"formula": "CaF2", "space_group": "Fm-3m", "share_of_atoms": 0.5, "formation_energy_eV_per_atom": -4.245, "structure_is_from": "the Materials Project"}, {"formula": "Ca2Pb", "space_group": "Pnma", "share_of_atoms": 0.5, "formation_energy_eV_per_atom": -0.717, "structure_is_from": "the Materials Project"}], "energy_above_that_mixture_meV_per_atom": 5}, "structure": {"cell": {"a": 9.006, "b": 11.647, "c": 5.293}, "sites": [["Ca", "4c", 0, 0.1107, 0.25], ["Ca", "8g", 0.2017, 0.387, 0.25], ["Pb", "4c", 0, 0.6945, 0.25], ["F", "8e", 0.1526, 0, 0]], "relaxed_in": "r²SCAN", "before_relaxation": {"source": "a calculated one from the Alexandria database", "space_group": "Cmcm", "cell": {"a": 9.089, "b": 11.733, "c": 5.364}, "sites": [["Ca", "4c", 0, 0.1112, 0.25], ["Ca", "8g", 0.2012, 0.3867, 0.25], ["Pb", "4c", 0, 0.6937, 0.25], ["F", "8e", 0.1534, 0, 0]]}}, "notes_on_the_results": {"notes": ["Through its 4 F, Ca1 shares edges with 4 Ca, and corners with 4 Ca (Ca–F–Ca 111°). Through its 2 F, Ca2 shares an edge with 1 Ca, and corners with 4 Ca (Ca–F–Ca 110 to 111°). That count leaves out Pb.", "The relaxed crystal is itself among the listed phases, one from Alexandria.", "No moments survive from a start with parallel spins.", "The band gap is direct, at Γ."]}, "run_times": {"relaxation_and_ground_state": ["The learned potential PET-MAD, first guess at the structure, which DFT may not use (12 atoms): 14 s on 4 vCPUs (AMD EPYC).", "r²SCAN single point, 3 runs (12 atoms): from 6 s (24 k-points) to 23 s (128 k-points) on 4 vCPUs, summing to 47 s.", "r²SCAN relaxation (12 atoms, 45 k-points, 5 steps): 17 s on 4 vCPUs (Intel Xeon Platinum 8488C).", "r²SCAN single point with band energies, 2 runs (12 atoms, 45 k-points): 7 s (bands at 16 k-points) and 24 s (bands at 56 k-points) on 4 vCPUs.", "r²SCAN+SOC single point with band energies (12 atoms, 24 k-points, bands at 12 k-points): 28 s on 4 vCPUs (Intel Xeon 6975P-C).", "r²SCAN+SOC single point with band energies (12 atoms, 24 k-points, with a search for the band edges over many further k-points): 3 s on one H100 GPU.", "Together these used 9.1 vCPU-minutes and 3 s of an H100."]}}